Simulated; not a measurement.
{"formula": "La2Zr2O7", "space_group": "Fd-3m", "property": "core-level binding energy in X-ray photoemission", "of": {"line": "Zr 3d5/2"}, "method": {"name": "HSE06 without the valence electrons' spin–orbit coupling, with a core electron taken out of one atom in a supercell of 88 atoms, and the valence electrons relaxed (ΔSCF)", "program": "dft", "known_error": "In our tests without moments, this calculation in HSE06 put 15 measured lines of elements past Ti too low by 0.4 to 2.8 eV, so only differences between one element's crystals should be set against measurements."}, "notes": ["The hole leaves the supercell charged. The DFT code adds 0.42 eV for its periodic images, with the electrons' permittivity of 4.5 that it gives in r²SCAN.", "Counted from the valence band's top, an energy tells as much of that top as of the atom's charge, and a spectrum that is counted from the Fermi level would lie higher.", "The energies are the calculation's own, with no measured line to set their scale. In the supercell, the DFT code's search for a lower state of the electrons was off. Satellites, vibrations and surfaces are left out.", "The remaining notes are on the crystal's structure and ground state.", "The gap in r²SCAN is typically 20 to 30% too narrow, by our tests."], "caution": "The crystal's structure or ground state is in some doubt; see the notes after the results.", "values": {"binding_energy_from_the_valence_band_top_eV": 177.52, "counted_from": "the valence band's top"}, "structure": {"origin_choice": 2, "cell": {"a": 10.814}, "sites": [["La", "16c", 0, 0, 0], ["Zr", "16d", 0.5, 0.5, 0.5], ["O", "8a", 0.125, 0.125, 0.125], ["O", "48f", 0.4184, 0.125, 0.125]], "relaxed_in": "r²SCAN", "starting_structure": "a measured one from the Crystallography Open Database"}, "ground_state": {"method": "r²SCAN", "program": "dft", "energy_above_hull_meV_per_atom": 0, "magnetic_order": "none"}, "notes_on_the_results": {"notes": ["The same calculation in plain r²SCAN gives 179.42 eV. Part of that difference is the core's own, and alike in all of the element's crystals.", "The remaining notes are on the crystal's structure and ground state.", "Learned potentials relaxed some other structures of this formula and put them higher, and DFT didn't calculate them, so one may still be lower."]}, "run_times": {"this_property": ["HSE06 single point (22 atoms, 16 k-points): 12 s on 16 vCPUs (AMD EPYC).", "r²SCAN DFPT permittivity and Born charges with their ground state (22 atoms, 3×3×3 k-mesh, 3×3×3 k-mesh for the density and further k-points of its own for the field's response): 13 s on 16 vCPUs (AMD EPYC).", "pydefect, image-charge correction: 2 s on 4 vCPUs (AMD EPYC).", "HSE06 ΔSCF core-level binding energy from a ground state and a spin-polarised core-hole run (88 atoms, 4 k-points): 15 min on 32 vCPUs (AMD EPYC).", "r²SCAN single point (22 atoms, 16 k-points): 6 s on 4 vCPUs (AMD EPYC).", "r²SCAN ΔSCF core-level binding energy from a ground state and a spin-polarised core-hole run (88 atoms, 4 k-points): 51 s on 16 vCPUs (AMD EPYC).", "Together these used 8.2 vCPU-hours."]}}